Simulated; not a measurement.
{"formula": "K2Cu2ThS4", "space_group": "C2/m", "property": "Seebeck coefficient against doping and temperature", "of": {"carriers": "electrons"}, "method": {"name": "Boltzmann equation at a constant relaxation time, on HSE06's bands with spin–orbit coupling, as our own script fitted them to its levels and r²SCAN's", "program": "The DFT code and BoltzTraP2 26.3.1", "known_error": "In our only tests with gaps over 1 eV in r²SCAN, on three oxides and TiCoSb, whose gaps reach 2.2 eV, it fell short of all 14 measured coefficients, typically by a third."}, "notes": ["BoltzTraP2 interpolated the bands from 309 k-points that symmetry leaves distinct, and misses further points near the edges by about 1 meV.", "Each mass is that of one parabolic band with as many electrons and the same conductivity or Seebeck coefficient.", "While one sign of carrier conducts, the coefficient depends on how the relaxation time changes with energy, and not on its length. The second set of values has scattering in proportion to the density of states, which in doped crystals missed measurements by more, nearly always falling short, and sometimes had the wrong sign.", "The highest power factor is sought among the dopings of 10¹⁷ to 10²¹ per cm³ that give the coefficient the carriers' own sign, and leave the Fermi level within 0.5 eV of the gap.", "Doping only moves the Fermi level in the static crystal's bands, which is crude at 10²¹ per cm³. Phonon drag and polarons are left out, and whether the crystal can be so doped or so heated isn't calculated.", "The remaining notes are on the crystal's structure and ground state.", "r²SCAN puts Cu's and Ag's filled d levels too high, so such a compound's gap is typically 0.6 to 1.1 eV too narrow, and can close."], "caution": "Some of these results are doubtful; see the notes after them.", "values": {"net_doping_per_cm3": [1e+18, 1e+19, 1e+20, 1e+21], "seebeck_coefficient_microvolt_per_K": {"300 K": [-547, -350, -158, -26], "600 K": [-614, -416, -219, -52], "900 K": [-652, -453, -256, -74]}, "seebeck_coefficient_with_scattering_by_density_of_states_microvolt_per_K": {"300 K": [-513, -317, -141, -16], "600 K": [-593, -395, -201, -33], "900 K": [-631, -433, -236, -54]}, "seebeck_coefficient_by_axis_microvolt_per_K": {"best conducting": {"300 K": [-552, -354, -162, -30], "600 K": [-620, -422, -225, -60], "900 K": [-660, -461, -264, -86]}, "second": {"300 K": [-544, -346, -155, -21], "600 K": [-608, -410, -213, -39], "900 K": [-642, -443, -245, -54]}, "third": {"300 K": [-469, -270, -68, -12], "600 K": [-522, -324, -123, -31], "900 K": [-561, -363, -165, -52]}}, "conductivity_over_relaxation_time_1e18_per_ohm_m_s": {"300 K": [0.033, 0.33, 3.2, 25], "600 K": [0.031, 0.3, 3.0, 24], "900 K": [0.028, 0.28, 2.8, 23]}, "conductivity_over_relaxation_time_by_axis_1e18_per_ohm_m_s": {"best conducting": {"300 K": [0.051, 0.52, 5.1, 44], "600 K": [0.05, 0.5, 4.9, 43], "900 K": [0.048, 0.48, 4.7, 42]}, "second": {"300 K": [0.046, 0.46, 4.4, 30], "600 K": [0.041, 0.41, 4.0, 28], "900 K": [0.037, 0.37, 3.6, 26]}, "third": {"300 K": [0.00099, 0.0095, 0.06, 0.054], "600 K": [0.00046, 0.0045, 0.034, 0.06], "900 K": [0.00028, 0.0027, 0.023, 0.066]}}, "undoped_seebeck_coefficient_microvolt_per_K": {"900 K": -204}, "undoped_seebeck_coefficient_with_scattering_by_density_of_states_microvolt_per_K": {"900 K": -536}, "undoped_seebeck_coefficient_by_axis_microvolt_per_K": {"best conducting": {"900 K": 89}, "second": {"900 K": -1158}, "third": {"900 K": 1052}}, "undoped_conductivity_over_relaxation_time_1e18_per_ohm_m_s": {"900 K": 5.4e-05}, "undoped_conductivity_over_relaxation_time_by_axis_1e18_per_ohm_m_s": {"best conducting": {"900 K": 0.00011}, "second": {"900 K": 4.2e-05}, "third": {"900 K": 5.9e-06}}, "undoped_carriers_of_each_sign_per_cm3": {"900 K": 1100000000000000.0}, "fermi_level_above_the_conduction_band_bottom_eV": {"300 K": [-0.1, -0.04, 0.03, 0.26], "600 K": [-0.26, -0.14, 0.0, 0.26], "900 K": [-0.42, -0.25, -0.05, 0.25]}, "conductivity_mass_in_electron_masses": {"300 K": [0.86, 0.86, 0.88, 1.1], "600 K": [0.92, 0.93, 0.94, 1.2], "900 K": [0.99, 0.99, 1.0, 1.2]}, "seebeck_mass_in_electron_masses": {"300 K": [1.5, 1.5, 1.4, 0.87], "600 K": [1.3, 1.3, 1.2, 0.87], "900 K": [1.1, 1.1, 1.1, 0.85]}, "highest_power_factor_over_relaxation_time_1e10_W_per_m_K2_s": {"300 K": 8.0, "600 K": 15, "900 K": 22}, "doping_at_that_power_factor_per_cm3": {"300 K": 1e+20, "600 K": 2e+20, "900 K": 3e+20}, "seebeck_coefficient_at_that_power_factor_microvolt_per_K": {"300 K": -161, "600 K": -172, "900 K": -175}, "gap_of_these_bands_eV": 1.95}, "structure": {"cell": {"a": 14.533, "b": 4.013, "c": 7.617, "beta": 110.18}, "sites": [["K", "4i", 0.1378, 0, 0.566], ["Cu", "4i", 0.3185, 0, 0.012], ["Th", "2a", 0, 0, 0], ["S", "4i", 0.2028, 0, 0.1728], ["S", "4i", 0.4767, 0, 0.2376]], "relaxed_in": "r²SCAN", "starting_structure": "a measured one from the Crystallography Open Database"}, "ground_state": {"method": "r²SCAN", "program": "dft", "energy_above_hull_meV_per_atom": 1, "magnetic_order": "none"}, "notes_on_the_results": {"notes": ["The bands are r²SCAN's, corrected by a fit to HSE06's own levels at 55 k-points. Near the edges the fit misses a point that is left out of it by about 2 meV, on average.", "The bands have a gap of 1.95 eV, against a gap of 1.28 eV in r²SCAN with spin–orbit coupling. HSE06 places f bands only roughly, so these results would be unreliable if the narrow f bands of Th lay near a band edge, which this calculation doesn't tell.", "Within 0.3 eV of their bottom, the conduction bands have minima at Γ (one valley).", "The undoped values hang on the gap, and the coefficient above all on the assumption that electrons and holes have the same relaxation time. At 900 K they hold only for a perfect crystal, since a real one's defects can outnumber so few carriers. At 900 K the coefficient can be tens of μV/K off, since the sums count no state over 18 kT from the Fermi level. At 300 and 600 K the gap is too wide for the sums to give them.", "The values without an axis are for grains of all orientations side by side. In so low a symmetry the axes are the conductivity's principal ones, which are found anew at each doping and temperature. It can conduct under 5% as well along the third as it does at best, so the coefficient there is of little use."]}, "run_times": {"this_property": ["r²SCAN+SOC single point with band energies, 5 runs (9 atoms, 48 k-points): from 9 s (bands at 7 k-points) to 54 s (bands at 122 k-points) on 16 vCPUs, summing to 2.0 min.", "Gaussian-process model of a hybrid's correction to the bands, 3 runs: 2 s each on 4 vCPUs (AMD EPYC), summing to 6 s.", "HSE06+SOC single point with band energies, 2 runs (9 atoms, 16 k-points, light settings): 66 s (bands at 28 k-points) and 1.8 min (bands at 20 k-points) on 16 vCPUs.", "BoltzTraP2, band interpolation and Boltzmann transport (9 atoms, 7 bands, 309 irreducible k-points): 6 s on 4 vCPUs (AMD EPYC).", "BoltzTraP2, band interpolation and search for valleys (9 atoms, 7 bands, 309 irreducible k-points): 4 s on 4 vCPUs (AMD EPYC).", "Together these used 79 vCPU-minutes."]}}